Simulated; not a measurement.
{"formula": "RhIrPt2", "space_group": "P4mm", "property": "electric field gradients and quadrupole couplings", "method": {"name": "r²SCAN", "program": "dft", "known_error": "These runs use's own PAW data, which differ from the ground state's."}, "notes": ["The gradients are for atoms at rest. Vzz is the tensor's principal value of largest size. A coupling is the size of eQVzz/h, for the isotope's tabulated quadrupole moment Q (Stone, IAEA, INDC(NDS)-0833, 2021). A site's number counts its element's sites in the structure's order.", "Spin–orbit coupling is left out, which can move the gradients at and beside Ir and Pt. In our tests it moved some heavy elements' by next to nothing, and Bi's in Bi₂Se₃ by over half."], "caution": "Some of these results are doubtful; see the notes after them.", "structure": {"cell": {"a": 2.737, "c": 7.813}, "sites": [["Rh", "1a", 0, 0, 0], ["Ir", "1b", 0.5, 0.5, 0.2304], ["Pt", "1a", 0, 0, 0.4812], ["Pt", "1b", 0.5, 0.5, 0.7471]], "relaxed_in": "r²SCAN", "starting_structure": "a calculated one from the Alexandria database"}, "values": {"sites": {"Rh": {"Vzz_1e21_V_per_m2": -1.14, "asymmetry": 0.0}, "Ir": {"Vzz_1e21_V_per_m2": -0.97, "asymmetry": 0.0, "Vzz_axis": "along c", "isotope": "191Ir", "quadrupole_coupling_size_MHz": 19.1, "highest_NQR_line_MHz": 9.54}, "Pt1": {"Vzz_1e21_V_per_m2": 1.17, "asymmetry": 0.0}, "Pt2": {"Vzz_1e21_V_per_m2": 0.88, "asymmetry": 0.0}}}, "ground_state": {"method": "r²SCAN", "program": "dft", "energy_above_hull_meV_per_atom": 15, "magnetic_order": "none"}, "notes_on_the_results": {"notes": ["By Löwdin's projections in the DFT code, Ir's d orbitals hold 7.83 electrons, and dxy + dx²−y² − (dxz + dyz)/2 − dz² is −0.02, with z along the axis of Vzz. These counts move charge from anions to cations, so they compare only between sites with like neighbours, and to about 0.03 electron. A positive imbalance makes Vzz more positive, but uneven p orbitals, which aren't counted, often outweigh it.", "The gradient at Pt1 and Pt2 is what is left of large parts that cancel.", "The gradient at Ir is less sure than the known error says.", "At Rh, Pt1 and Pt2, a coarser mesh of k-points may change the gradient by up to a quarter, or by 0.04 × 10²¹ V/m² where it is small.", "We haven't compared a gradient at Pt1 and Pt2 with measurement, so the known error doesn't cover it."]}, "run_times": {"this_property": ["r²SCAN single point with electric field gradients (4 atoms, 16,820 k-points): 2.6 min on 4 vCPUs (Intel Xeon).", "r²SCAN single point with electric field gradients on a coarser k-mesh as a check (4 atoms, 6,776 k-points): 1.7 min on 4 vCPUs (Intel Xeon).", "r²SCAN single point (4 atoms, 3,468 k-points): 30 s on 4 vCPUs (AMD EPYC).", "Together these used 19 vCPU-minutes."]}}